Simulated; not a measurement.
{"formula": "Li5MnO4", "space_group": "P-1", "property": "effective masses", "method": {"name": "r²SCAN+U without spin–orbit coupling or phonons, as the bare bands' conductivity masses, averaged over each edge's carriers at 300 K", "program": "The DFT code and BoltzTraP2 26.3.1"}, "notes": ["A carrier's mass is the harmonic mean over directions.", "The distance to the next band is the least at one k-point, among the states within 0.1 eV of the edge.", "The moments are held in their order, which a real crystal may have lost at 300 K. Another order, even of nearly the same energy, can halve or double a heavy mass.", "These masses can depend strongly on the U, and with the same U two codes differed by a quarter in one of our tests. Real carriers in such a crystal may hop as small polarons, which are left out.", "The remaining notes are on the crystal's structure and ground state.", "In our tests on oxides, the gap in r²SCAN with a U missed measured ones by 0.5 eV on average, and was about as often too wide as too narrow.", "r²SCAN+U can choose the wrong magnetic order, or give one to a crystal that really has none."], "caution": "Some of these results are doubtful; see the notes after them.", "structure": {"cell": {"a": 3.26, "b": 5.099, "c": 5.218, "alpha": 85.23, "beta": 82.85, "gamma": 83.74}, "sites": [["Li", "1a", 0, 0, 0], ["Li", "2i", 0.0091, 0.6247, 0.671], ["Li", "2i", 0.4816, 0.6562, 0.1549], ["Mn", "1f", 0.5, 0, 0.5], ["O", "2i", 0.0627, 0.2335, 0.6731], ["O", "2i", 0.4657, 0.7498, 0.8006]], "relaxed_in": "r²SCAN+U (U = 1.7 eV on Mn)", "starting_structure": "a guess, made by putting other elements into another crystal's structure, and relaxing or resizing it with learned potentials"}, "values": {"electron_mass_mₑ": 3.7, "electron_masses_by_direction_mₑ": {"at 23° from [1−11]": 2.2, "at 20° from [10−1]": 3.5, "at 21° from a": 18}, "electron_density_of_states_mass_mₑ": 4.2, "effective_density_of_conduction_states_at_300_K_per_cm3": 2.1e+20, "distance_to_the_next_conduction_band_of_its_spin_eV": 1.3, "hole_mass_mₑ": 4.3, "hole_masses_by_direction_mₑ": {"at 19° from [110]": 2.1, "at 6° from [1−10]": 5.2, "at 4° from the normal to the ab plane": 31}, "hole_density_of_states_mass_mₑ": 8.4, "effective_density_of_valence_states_at_300_K_per_cm3": 6.1e+20, "distance_to_the_next_valence_band_of_its_spin_eV": 0.14}, "ground_state": {"method": "r²SCAN+U", "program": "dft", "energy_above_hull_meV_per_atom": 14, "magnetic_order": "antiferromagnetic"}, "notes_on_the_results": {"notes": ["The magnetic cell is twice as large as the crystal's primitive cell. That folds the bands, so the next band can be the same one, brought from another wavevector."], "on_the_method": {"known_error": "We have no test on magnets or on bands as narrow as its electrons' and holes', whose masses depend strongly on the functional and the U, and whose real carriers often hop as small polarons."}}, "run_times": {"this_property": ["r²SCAN+U single point with band energies, 4 runs (20 atoms, 240 k-points, spin-polarised): from 25 s (bands at 292 k-points) to 35 s (bands at 320 k-points) on 16 vCPUs (Intel Xeon), summing to 1.9 min.", "BoltzTraP2, band interpolation and Boltzmann transport (20 atoms, 12 bands, 422 irreducible k-points): 8 s on 4 vCPUs (Intel Xeon).", "Together these used 31 vCPU-minutes."]}}